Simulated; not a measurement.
{"series": "H₂O splitting across Ge–Se in amorphous films", "what_changes": "the film", "about": "These values are gathered from the members' own records, and the series may have further members that aren't given here. A pair of members is compared in the methods that have both. The methods disagree on it if two put it in opposite orders, each by more than any stated margin, and it's otherwise too close to tell if one is within that margin. Signs are counted likewise. A percentage is null where the mean size is within the margin. Agreement between methods doesn't show that they're right.", "quantities": [{"quantity": "the lowest top over the free gas, in eV", "methods_and_checks": ["Plane-wave PAW DFT in VASP 6.6.1, at Γ, in periodic amorphous cells with no surface, which a learned potential quenched or annealed and DFT relaxed. The learned potential PET-MAD searched the bonds, and r²SCAN+rVV10 repeated a few. The other methods are single points at its structures. A molecule H–Y splits across a bond M–X, to give M–Y and X–H. It reacts, with no second one to help it, and energies have no zero-point term. A top is a path's highest saddle, and its barrier counts from the lowest minimum found before it, inside the film. A lowest value is among the few bonds that DFT repeated, and a typical one is a mean over about three near the potential's median. Energies over the free gas include the strain of making room in a cell of fixed volume, which a surface would spare, and which can outweigh the bonds' own energies in a dense film or for a large molecule. At a metal, Y usually ends among several cations, of which M is only one and needn't be the nearest, so a film's different bonds can give much the same products. In a silicate X may have no second Si, so that the reaction there cuts no bridge between two Si. These reactions missed our thin check against measurements: the lowest energies of reaction were about 1.1 eV (530%) too low, the measured ones lay between our lowest and typical ones, and one of three orders was wrong. In small molecules all four functionals put such tops about 0.2 eV (15%) under CCSD(T)'s, so their agreement doesn't bound the error. A typical value is also unsure by about 0.2 eV (11 to 27%), from the choice of bonds. In films with a metal, a harder search moved values by up to 0.4 eV (about half their size), and a large molecule's typical ones by far more."], "members": [{"member": "amorphous GeSe", "r²SCAN+rVV10": 0.43, "r²SCAN": 0.64, "rev-vdW-DF2": 0.4, "PBE0-D3(BJ)": 0.64}, {"member": "amorphous GeSe₂", "r²SCAN+rVV10": 0.22, "r²SCAN": 0.41, "rev-vdW-DF2": 0.2, "PBE0-D3(BJ)": 0.4}], "agreement": {"margin": 0.1, "all methods": {"on_each_member's_sign": {"agree": 2, "disagree": 0}, "on_each_pair's_order": {"agree": 1, "disagree": 0}}, "r²SCAN against r²SCAN+rVV10": {"on_each_member's_sign": {"agree": 2, "disagree": 0}, "on_each_pair's_order": {"agree": 1, "disagree": 0}, "mean_difference": 0.2, "mean_absolute_difference_as_percent_of_the_mean_size": 61.5, "mean_absolute_difference_in_changes_between_members_as_percent_of_their_mean_size": 9.5}, "rev-vdW-DF2 against r²SCAN+rVV10": {"on_each_member's_sign": {"agree": 2, "disagree": 0}, "on_each_pair's_order": {"agree": 1, "disagree": 0}, "mean_difference": -0.025, "mean_absolute_difference_as_percent_of_the_mean_size": 7.7, "mean_absolute_difference_in_changes_between_members_as_percent_of_their_mean_size": 4.8}, "PBE0-D3(BJ) against r²SCAN+rVV10": {"on_each_member's_sign": {"agree": 2, "disagree": 0}, "on_each_pair's_order": {"agree": 1, "disagree": 0}, "mean_difference": 0.195, "mean_absolute_difference_as_percent_of_the_mean_size": 60.0, "mean_absolute_difference_in_changes_between_members_as_percent_of_their_mean_size": 14.3}}}, {"quantity": "the barrier at the bond with the lowest top, in eV", "methods_and_checks": ["Plane-wave PAW DFT in VASP 6.6.1, at Γ, in periodic amorphous cells with no surface, which a learned potential quenched or annealed and DFT relaxed. The learned potential PET-MAD searched the bonds, and r²SCAN+rVV10 repeated a few. The other methods are single points at its structures. A molecule H–Y splits across a bond M–X, to give M–Y and X–H. It reacts, with no second one to help it, and energies have no zero-point term. A top is a path's highest saddle, and its barrier counts from the lowest minimum found before it, inside the film. A lowest value is among the few bonds that DFT repeated, and a typical one is a mean over about three near the potential's median. Energies over the free gas include the strain of making room in a cell of fixed volume, which a surface would spare, and which can outweigh the bonds' own energies in a dense film or for a large molecule. At a metal, Y usually ends among several cations, of which M is only one and needn't be the nearest, so a film's different bonds can give much the same products. In a silicate X may have no second Si, so that the reaction there cuts no bridge between two Si. These reactions missed our thin check against measurements: the lowest energies of reaction were about 1.1 eV (530%) too low, the measured ones lay between our lowest and typical ones, and one of three orders was wrong. In small molecules all four functionals put such tops about 0.2 eV (15%) under CCSD(T)'s, so their agreement doesn't bound the error. A typical value is also unsure by about 0.2 eV (11 to 27%), from the choice of bonds. In films with a metal, a harder search moved values by up to 0.4 eV (about half their size), and a large molecule's typical ones by far more."], "members": [{"member": "amorphous GeSe", "r²SCAN+rVV10": 0.68, "r²SCAN": 0.69, "rev-vdW-DF2": 0.53, "PBE0-D3(BJ)": 0.84}, {"member": "amorphous GeSe₂", "r²SCAN+rVV10": 0.68, "r²SCAN": 0.67, "rev-vdW-DF2": 0.56, "PBE0-D3(BJ)": 0.8}], "agreement": {"margin": 0.1, "all methods": {"on_each_member's_sign": {"agree": 2, "disagree": 0}, "on_each_pair's_order": {"agree": 0, "disagree": 0, "too_close_to_tell": 1}}, "r²SCAN against r²SCAN+rVV10": {"on_each_member's_sign": {"agree": 2, "disagree": 0}, "on_each_pair's_order": {"agree": 0, "disagree": 0, "too_close_to_tell": 1}, "mean_difference": 0.0, "mean_absolute_difference_as_percent_of_the_mean_size": 1.5, "mean_absolute_difference_in_changes_between_members_as_percent_of_their_mean_size": null}, "rev-vdW-DF2 against r²SCAN+rVV10": {"on_each_member's_sign": {"agree": 2, "disagree": 0}, "on_each_pair's_order": {"agree": 0, "disagree": 0, "too_close_to_tell": 1}, "mean_difference": -0.135, "mean_absolute_difference_as_percent_of_the_mean_size": 19.9, "mean_absolute_difference_in_changes_between_members_as_percent_of_their_mean_size": null}, "PBE0-D3(BJ) against r²SCAN+rVV10": {"on_each_member's_sign": {"agree": 2, "disagree": 0}, "on_each_pair's_order": {"agree": 0, "disagree": 0, "too_close_to_tell": 1}, "mean_difference": 0.14, "mean_absolute_difference_as_percent_of_the_mean_size": 20.6, "mean_absolute_difference_in_changes_between_members_as_percent_of_their_mean_size": null}}}, {"quantity": "the lowest energy of reaction, in eV", "methods_and_checks": ["Plane-wave PAW DFT in VASP 6.6.1, at Γ, in periodic amorphous cells with no surface, which a learned potential quenched or annealed and DFT relaxed. The learned potential PET-MAD searched the bonds, and r²SCAN+rVV10 repeated a few. The other methods are single points at its structures. A molecule H–Y splits across a bond M–X, to give M–Y and X–H. It reacts, with no second one to help it, and energies have no zero-point term. A top is a path's highest saddle, and its barrier counts from the lowest minimum found before it, inside the film. A lowest value is among the few bonds that DFT repeated, and a typical one is a mean over about three near the potential's median. Energies over the free gas include the strain of making room in a cell of fixed volume, which a surface would spare, and which can outweigh the bonds' own energies in a dense film or for a large molecule. At a metal, Y usually ends among several cations, of which M is only one and needn't be the nearest, so a film's different bonds can give much the same products. In a silicate X may have no second Si, so that the reaction there cuts no bridge between two Si. These reactions missed our thin check against measurements: the lowest energies of reaction were about 1.1 eV (530%) too low, the measured ones lay between our lowest and typical ones, and one of three orders was wrong. In small molecules all four functionals put such tops about 0.2 eV (15%) under CCSD(T)'s, so their agreement doesn't bound the error. A typical value is also unsure by about 0.2 eV (11 to 27%), from the choice of bonds. In films with a metal, a harder search moved values by up to 0.4 eV (about half their size), and a large molecule's typical ones by far more."], "members": [{"member": "amorphous GeSe", "r²SCAN+rVV10": -0.11, "r²SCAN": 0.09, "rev-vdW-DF2": 0.03, "PBE0-D3(BJ)": 0.01}, {"member": "amorphous GeSe₂", "r²SCAN+rVV10": -0.27, "r²SCAN": -0.1, "rev-vdW-DF2": -0.16, "PBE0-D3(BJ)": -0.2}], "agreement": {"margin": 0.1, "all methods": {"on_each_member's_sign": {"agree": 0, "disagree": 0, "too_close_to_tell": 2}, "on_each_pair's_order": {"agree": 1, "disagree": 0}}, "r²SCAN against r²SCAN+rVV10": {"on_each_member's_sign": {"agree": 0, "disagree": 0, "too_close_to_tell": 2}, "on_each_pair's_order": {"agree": 1, "disagree": 0}, "mean_difference": 0.185, "mean_absolute_difference_as_percent_of_the_mean_size": 97.4, "mean_absolute_difference_in_changes_between_members_as_percent_of_their_mean_size": 18.7}, "rev-vdW-DF2 against r²SCAN+rVV10": {"on_each_member's_sign": {"agree": 1, "disagree": 0, "too_close_to_tell": 1}, "on_each_pair's_order": {"agree": 1, "disagree": 0}, "mean_difference": 0.125, "mean_absolute_difference_as_percent_of_the_mean_size": 65.8, "mean_absolute_difference_in_changes_between_members_as_percent_of_their_mean_size": 18.7}, "PBE0-D3(BJ) against r²SCAN+rVV10": {"on_each_member's_sign": {"agree": 1, "disagree": 0, "too_close_to_tell": 1}, "on_each_pair's_order": {"agree": 1, "disagree": 0}, "mean_difference": 0.095, "mean_absolute_difference_as_percent_of_the_mean_size": 50.0, "mean_absolute_difference_in_changes_between_members_as_percent_of_their_mean_size": 31.2}}}, {"quantity": "a typical top over the free gas, in eV", "methods_and_checks": ["Plane-wave PAW DFT in VASP 6.6.1, at Γ, in periodic amorphous cells with no surface, which a learned potential quenched or annealed and DFT relaxed. The learned potential PET-MAD searched the bonds, and r²SCAN+rVV10 repeated a few. The other methods are single points at its structures. A molecule H–Y splits across a bond M–X, to give M–Y and X–H. It reacts, with no second one to help it, and energies have no zero-point term. A top is a path's highest saddle, and its barrier counts from the lowest minimum found before it, inside the film. A lowest value is among the few bonds that DFT repeated, and a typical one is a mean over about three near the potential's median. Energies over the free gas include the strain of making room in a cell of fixed volume, which a surface would spare, and which can outweigh the bonds' own energies in a dense film or for a large molecule. At a metal, Y usually ends among several cations, of which M is only one and needn't be the nearest, so a film's different bonds can give much the same products. In a silicate X may have no second Si, so that the reaction there cuts no bridge between two Si. These reactions missed our thin check against measurements: the lowest energies of reaction were about 1.1 eV (530%) too low, the measured ones lay between our lowest and typical ones, and one of three orders was wrong. In small molecules all four functionals put such tops about 0.2 eV (15%) under CCSD(T)'s, so their agreement doesn't bound the error. A typical value is also unsure by about 0.2 eV (11 to 27%), from the choice of bonds. In films with a metal, a harder search moved values by up to 0.4 eV (about half their size), and a large molecule's typical ones by far more."], "members": [{"member": "amorphous GeSe", "note": "It's over 2 bonds. The potential found a path of this reaction's own at only 13 of 24 random bonds.", "r²SCAN+rVV10": 1.48, "r²SCAN": 1.7, "rev-vdW-DF2": 1.44, "PBE0-D3(BJ)": 1.59}, {"member": "amorphous GeSe₂", "note": "It's over 3 bonds. A doubt at one of them: The path's stretches weren't all joined by saddles' own descents, so it may have a further hump.", "r²SCAN+rVV10": 0.94, "r²SCAN": 1.14, "rev-vdW-DF2": 0.92, "PBE0-D3(BJ)": 1.05}], "agreement": {"margin": 0.1, "all methods": {"on_each_member's_sign": {"agree": 2, "disagree": 0}, "on_each_pair's_order": {"agree": 1, "disagree": 0}}, "r²SCAN against r²SCAN+rVV10": {"on_each_member's_sign": {"agree": 2, "disagree": 0}, "on_each_pair's_order": {"agree": 1, "disagree": 0}, "mean_difference": 0.21, "mean_absolute_difference_as_percent_of_the_mean_size": 17.4, "mean_absolute_difference_in_changes_between_members_as_percent_of_their_mean_size": 3.7}, "rev-vdW-DF2 against r²SCAN+rVV10": {"on_each_member's_sign": {"agree": 2, "disagree": 0}, "on_each_pair's_order": {"agree": 1, "disagree": 0}, "mean_difference": -0.03, "mean_absolute_difference_as_percent_of_the_mean_size": 2.5, "mean_absolute_difference_in_changes_between_members_as_percent_of_their_mean_size": 3.7}, "PBE0-D3(BJ) against r²SCAN+rVV10": {"on_each_member's_sign": {"agree": 2, "disagree": 0}, "on_each_pair's_order": {"agree": 1, "disagree": 0}, "mean_difference": 0.11, "mean_absolute_difference_as_percent_of_the_mean_size": 9.1, "mean_absolute_difference_in_changes_between_members_as_percent_of_their_mean_size": 0.0}}}, {"quantity": "a typical barrier, in eV", "methods_and_checks": ["Plane-wave PAW DFT in VASP 6.6.1, at Γ, in periodic amorphous cells with no surface, which a learned potential quenched or annealed and DFT relaxed. The learned potential PET-MAD searched the bonds, and r²SCAN+rVV10 repeated a few. The other methods are single points at its structures. A molecule H–Y splits across a bond M–X, to give M–Y and X–H. It reacts, with no second one to help it, and energies have no zero-point term. A top is a path's highest saddle, and its barrier counts from the lowest minimum found before it, inside the film. A lowest value is among the few bonds that DFT repeated, and a typical one is a mean over about three near the potential's median. Energies over the free gas include the strain of making room in a cell of fixed volume, which a surface would spare, and which can outweigh the bonds' own energies in a dense film or for a large molecule. At a metal, Y usually ends among several cations, of which M is only one and needn't be the nearest, so a film's different bonds can give much the same products. In a silicate X may have no second Si, so that the reaction there cuts no bridge between two Si. These reactions missed our thin check against measurements: the lowest energies of reaction were about 1.1 eV (530%) too low, the measured ones lay between our lowest and typical ones, and one of three orders was wrong. In small molecules all four functionals put such tops about 0.2 eV (15%) under CCSD(T)'s, so their agreement doesn't bound the error. A typical value is also unsure by about 0.2 eV (11 to 27%), from the choice of bonds. In films with a metal, a harder search moved values by up to 0.4 eV (about half their size), and a large molecule's typical ones by far more."], "members": [{"member": "amorphous GeSe", "note": "It's over 2 bonds. The potential found a path of this reaction's own at only 13 of 24 random bonds.", "r²SCAN+rVV10": 1.43, "r²SCAN": 1.44, "rev-vdW-DF2": 1.32, "PBE0-D3(BJ)": 1.5}, {"member": "amorphous GeSe₂", "note": "It's over 3 bonds. A doubt at one of them: The path's stretches weren't all joined by saddles' own descents, so it may have a further hump.", "r²SCAN+rVV10": 1.35, "r²SCAN": 1.39, "rev-vdW-DF2": 1.3, "PBE0-D3(BJ)": 1.43}], "agreement": {"margin": 0.1, "all methods": {"on_each_member's_sign": {"agree": 2, "disagree": 0}, "on_each_pair's_order": {"agree": 0, "disagree": 0, "too_close_to_tell": 1}}, "r²SCAN against r²SCAN+rVV10": {"on_each_member's_sign": {"agree": 2, "disagree": 0}, "on_each_pair's_order": {"agree": 0, "disagree": 0, "too_close_to_tell": 1}, "mean_difference": 0.025, "mean_absolute_difference_as_percent_of_the_mean_size": 1.8, "mean_absolute_difference_in_changes_between_members_as_percent_of_their_mean_size": null}, "rev-vdW-DF2 against r²SCAN+rVV10": {"on_each_member's_sign": {"agree": 2, "disagree": 0}, "on_each_pair's_order": {"agree": 0, "disagree": 0, "too_close_to_tell": 1}, "mean_difference": -0.08, "mean_absolute_difference_as_percent_of_the_mean_size": 5.8, "mean_absolute_difference_in_changes_between_members_as_percent_of_their_mean_size": null}, "PBE0-D3(BJ) against r²SCAN+rVV10": {"on_each_member's_sign": {"agree": 2, "disagree": 0}, "on_each_pair's_order": {"agree": 0, "disagree": 0, "too_close_to_tell": 1}, "mean_difference": 0.075, "mean_absolute_difference_as_percent_of_the_mean_size": 5.4, "mean_absolute_difference_in_changes_between_members_as_percent_of_their_mean_size": null}}}, {"quantity": "a typical energy of reaction, in eV", "methods_and_checks": ["Plane-wave PAW DFT in VASP 6.6.1, at Γ, in periodic amorphous cells with no surface, which a learned potential quenched or annealed and DFT relaxed. The learned potential PET-MAD searched the bonds, and r²SCAN+rVV10 repeated a few. The other methods are single points at its structures. A molecule H–Y splits across a bond M–X, to give M–Y and X–H. It reacts, with no second one to help it, and energies have no zero-point term. A top is a path's highest saddle, and its barrier counts from the lowest minimum found before it, inside the film. A lowest value is among the few bonds that DFT repeated, and a typical one is a mean over about three near the potential's median. Energies over the free gas include the strain of making room in a cell of fixed volume, which a surface would spare, and which can outweigh the bonds' own energies in a dense film or for a large molecule. At a metal, Y usually ends among several cations, of which M is only one and needn't be the nearest, so a film's different bonds can give much the same products. In a silicate X may have no second Si, so that the reaction there cuts no bridge between two Si. These reactions missed our thin check against measurements: the lowest energies of reaction were about 1.1 eV (530%) too low, the measured ones lay between our lowest and typical ones, and one of three orders was wrong. In small molecules all four functionals put such tops about 0.2 eV (15%) under CCSD(T)'s, so their agreement doesn't bound the error. A typical value is also unsure by about 0.2 eV (11 to 27%), from the choice of bonds. In films with a metal, a harder search moved values by up to 0.4 eV (about half their size), and a large molecule's typical ones by far more."], "members": [{"member": "amorphous GeSe", "note": "It's over 2 bonds. The potential found a path of this reaction's own at only 13 of 24 random bonds.", "r²SCAN+rVV10": 0.97, "r²SCAN": 1.19, "rev-vdW-DF2": 0.92, "PBE0-D3(BJ)": 1.07}, {"member": "amorphous GeSe₂", "note": "It's over 3 bonds.", "r²SCAN+rVV10": 0.38, "r²SCAN": 0.57, "rev-vdW-DF2": 0.41, "PBE0-D3(BJ)": 0.5}], "agreement": {"margin": 0.1, "all methods": {"on_each_member's_sign": {"agree": 2, "disagree": 0}, "on_each_pair's_order": {"agree": 1, "disagree": 0}}, "r²SCAN against r²SCAN+rVV10": {"on_each_member's_sign": {"agree": 2, "disagree": 0}, "on_each_pair's_order": {"agree": 1, "disagree": 0}, "mean_difference": 0.205, "mean_absolute_difference_as_percent_of_the_mean_size": 30.4, "mean_absolute_difference_in_changes_between_members_as_percent_of_their_mean_size": 5.1}, "rev-vdW-DF2 against r²SCAN+rVV10": {"on_each_member's_sign": {"agree": 2, "disagree": 0}, "on_each_pair's_order": {"agree": 1, "disagree": 0}, "mean_difference": -0.01, "mean_absolute_difference_as_percent_of_the_mean_size": 5.9, "mean_absolute_difference_in_changes_between_members_as_percent_of_their_mean_size": 13.6}, "PBE0-D3(BJ) against r²SCAN+rVV10": {"on_each_member's_sign": {"agree": 2, "disagree": 0}, "on_each_pair's_order": {"agree": 1, "disagree": 0}, "mean_difference": 0.11, "mean_absolute_difference_as_percent_of_the_mean_size": 16.3, "mean_absolute_difference_in_changes_between_members_as_percent_of_their_mean_size": 3.4}}}]}